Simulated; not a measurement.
{"formula": "BaRu4P12", "space_group": "Im-3", "property": "Mössbauer parameters", "of": {"nucleus": "99Ru"}, "method": {"name": "r²SCAN", "program": "dft", "known_error": "In our tests its isomer shifts missed 11 measured ones by 0.06 mm/s on average, of a range of 1.9."}, "notes": ["The parameters are for atoms at rest. Velocities are for the γ ray of 89.4 keV. The coupling is eQVzz, for the excited level's tabulated quadrupole moment Q of +231 mb (Stone, IAEA, INDC(NDS)-0833, 2021).", "The isomer shift is against Ru metal, from the density at the nucleus by a straight line that is fitted to the measured shifts of 11 sites. Four of those are complex ions, which we calculated in salts of our own choice. We haven't compared this nucleus's calculated couplings with measured ones."], "structure": {"cell": {"a": 8.126}, "sites": [["Ba", "2a", 0, 0, 0], ["Ru", "8c", 0.25, 0.25, 0.25], ["P", "24g", 0, 0.1446, 0.3609]], "relaxed_in": "r²SCAN", "starting_structure": "a guess, made by putting other elements into another crystal's structure, and relaxing or resizing it with learned potentials"}, "values": {"sites": {"Ru": {"isomer_shift_mm_per_s": -0.26, "quadrupole_coupling_mm_per_s": 0.55, "Vzz_1e21_V_per_m2": 7.11, "asymmetry": 0, "Vzz_axis": "along ⟨111⟩"}}}, "ground_state": {"method": "r²SCAN", "program": "dft", "energy_above_hull_meV_per_atom": 32, "magnetic_order": "none"}, "notes_on_the_results": {"notes": ["By Löwdin's projections, Ru's d orbitals hold 7.48 electrons, and dxy + dx²−y² − (dxz + dyz)/2 − dz² is −0.12, with z along the axis of Vzz. These counts move charge from anions to cations, so they compare only between sites with like neighbours, and to about 0.03 electron. A positive imbalance makes Vzz more positive, but uneven p orbitals, which aren't counted, often outweigh it."]}, "run_times": {"this_property": ["r²SCAN single point with electric field gradients (17 atoms, 9×9×9 k-mesh): 8 s on 16 vCPUs (AMD EPYC).", "r²SCAN single point with electric field gradients (17 atoms, 7×7×7 k-mesh): 11 s on 4 vCPUs (AMD EPYC).", "r²SCAN single point (17 atoms, 7×7×7 k-mesh): 16 s on 4 vCPUs (AMD EPYC).", "Together these used 3.9 vCPU-minutes."]}}